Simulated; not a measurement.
{"formula": "HoAuSn", "space_group": "F-43m", "property": "pair of antisites", "of": {"defect": "Au and Sn on each other's sites", "charge": 0}, "method": {"name": "r²SCAN supercell, relaxed in a fixed cell", "program": "our DFT code", "known_error": "It wasn't checked against measurement; in our tests larger cells changed it by up to 0.52 eV, and may change it by more where the two atoms aren't neighbours or leave their sites."}, "notes": ["Two nearby atoms of unlike elements, from among Au, Ho and Sn, were exchanged in a supercell of 60 atoms that repeats every 12.5 Å, and all atoms were relaxed in the fixed cell.", "Only the neutral defect was calculated, though in a crystal with a gap a charged one may cost less.", "The values leave out spin–orbit coupling.", "The remaining notes are on the crystal's structure and ground state.", "Ho is calculated as trivalent, with its 4f electrons held in the core, so their moment and levels are left out. Its PAW file is pslibrary's, regenerated with an added f projector that was set by agreement with VASP.", "In an intermetallic compound, boride, carbide or silicide of a transition metal, the gap in r²SCAN can be too wide as well as too narrow.", "With spin–orbit coupling a gap in r²SCAN is usually too narrow, so it needn't be nearer the real one than the gap without.", "The ground state's values with spin–orbit coupling are our DFT code's without it, plus the changes that VASP finds in r²SCAN, since our DFT code can't add it with our PAW files that hold 4f electrons in the core."], "values": {"energy_to_exchange_two_nearby_atoms_eV": 2.96}, "structure": {"cell": {"a": 6.657}, "sites": [["Ho", "4a", 0, 0, 0], ["Au", "4c", 0.25, 0.25, 0.25], ["Sn", "4b", 0.5, 0.5, 0.5]], "relaxed_in": "r²SCAN", "starting_structure": "a measured one from the Crystallography Open Database"}, "ground_state": {"method": "r²SCAN", "program": "our DFT code", "energy_above_hull_meV_per_atom": 0, "magnetic_order_without_4f_moments": "none"}, "notes_on_the_results": {"notes": ["The cheapest pair that stays exchanged is Au–Sn (2.88 Å), whose exchange takes 2.96 eV.", "The mean distance to the atoms that were nearest to each site goes from 2.88 to 2.99 Å with Sn on Au's site (4 Ho, 3 Sn and 1 Au) and from 2.88 to 2.95 Å with Au on Sn's site (1 Sn and 3 Au).", "The crystal's gap in r²SCAN is 0.13 eV, and the swap leaves no level deep in it, and no free electrons or holes.", "A learned potential (PET-OMat) gave DFT its first guesses, and found no other low minimum by pushing the atoms around this pair, leaving aside any in which it goes back. Also relaxed: Au–Ho (5.52 Å) from its first guess, 4.92 eV higher; Au–Ho (5.52 Å) from a pushed guess, 5.03 eV higher. Au–Ho (2.88 Å) doesn't count, since on relaxing one of the two atoms goes back to its own site. But the exchange of Au–Ho (2.88 Å) then leaves another defect, with an atom of Au 3.1 Å from the nearest Au site. That takes only about 2.4 eV, on the relaxation's k-points and with no further check, so the crystal may disorder more easily than its swap suggests. A further pair was relaxed only with that potential, which puts Ho–Sn (3.33 Å) higher, though it can misrank them."]}, "run_times": {"this_property": ["The learned potential PET-OMat, relaxations of a supercell with an antisite pair, 2 runs (60 atoms): 50 s (1 defect position) and 51 s (3 defect positions) on 16 vCPUs (AMD EPYC).", "Our DFT code, r²SCAN relaxation in a fixed cell, 6 runs (60 atoms, 2×2×2 k-mesh): from 30 s (4 steps) to 1.7 min (16 steps) on 16 vCPUs, summing to 6.8 min.", "Our DFT code, r²SCAN single point, 10 runs (60 atoms): from 37 s (2×2×2 k-mesh, spin-polarised) to 3.5 min (3×3×3 k-mesh) on 16 vCPUs, summing to 21 min.", "Our DFT code, r²SCAN single point, 2 runs (3 atoms): 9 s (160 k-points) and 15 s (540 k-points) on 4 vCPUs (Intel Xeon).", "Together these used 8.0 vCPU-hours.", "Its runs, timed or not, include those on the perfect crystal."]}}